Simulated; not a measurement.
{"formula": "CsZnNpS3", "space_group": "Cmcm", "property": "relaxed structure and formation energy", "method": {"name": "r²SCAN+rVV10", "program": "dft", "known_error": "On compounds of Pa to Cm in our tests, with or without rVV10, it missed over 50 measured formation enthalpies by 0.07 to 0.08 eV per atom and 147 volumes by 2.2% on average."}, "notes": ["A learned potential took the relaxation's first steps, and DFT finished it. No distortion of lower symmetry was looked for, except any that an order of spins or orbitals brings, so the crystal may be unstable against one.", "The values with spin–orbit coupling rest on a further run, with no atom moved and the spins started along c. All the others leave it out. With Pa to Cm we haven't tested the coupling's effect on the formation energy against measurement, and it can differ much between functionals and between programs.", "The hull is built from a list of measured and predicted phases of these elements, in the same method. Most of those were relaxed by a learned potential and then loosely by DFT, which in a few left the potential's cell as it was.", "In our tests the cohesive energies of Th to Cm missed by up to 1 eV per atom.", "A label such as S1 counts that element's sites, in the structure's order.", "The formation energy is relative to bcc Cs, hcp Zn, α-Np and orthorhombic S₈.", "Our list of phases has no other structure of this formula, so none was compared.", "A partly filled 5f shell has several states in r²SCAN, and a calculation can end in one that is up to 0.1 eV per atom above the lowest, with another gap and another ranking of the magnetic orders.", "The moments on neptunium are the spins alone, without the orbital moment, which opposes the spin and is usually as large or larger. The real moments on neptunium, and their order, may be quite different, or they may vanish.", "Neptunium has no stable isotope, so this crystal is radioactive.", "With spin–orbit coupling a gap in r²SCAN+rVV10 is usually too narrow, so it needn't be nearer the real one than the gap without.", "r²SCAN+rVV10 can choose the wrong magnetic order, or give one to a crystal that really has none."], "caution": "Some of these results are doubtful; see the notes after them.", "values": {"formation_energy_eV_per_atom": -1.614, "energy_above_hull_meV_per_atom": 3, "cohesive_energy_eV_per_atom": 4.38, "band_gap_eV": 0.79, "gap_is_direct": false, "least_direct_gap_eV": 0.81, "density_g_per_cm3": 5.26, "volume_Å3_per_atom": 27.96, "magnetic_order": "ferromagnetic", "kind_of_order_is_decided_in_this_method": false, "net_moment_μB_per_formula_unit": 4.0, "formation_energy_with_spin_orbit_eV_per_atom": -1.579, "band_gap_with_spin_orbit_eV": 0.62, "dimensions_of_bonding": 3, "is_polar": false, "nearest_neighbours_Å": {"Zn–S": 2.3, "Np–S": 2.81, "Cs–S": 3.51}, "neighbours": {"Cs": "8 S (2 at 3.51, 4 at 3.59 and 2 at 3.88 Å)", "Zn": "4 S (2 at 2.30 and 2 at 2.48 Å) [ZnS₄ tetrahedron, angles 107 to 119°]", "Np": "6 S at 2.81 Å [NpS₆ octahedron, angles 86 to 94°]", "S1": "2 Zn at 2.48 Å (111° apart), 2 Np at 2.81 Å and 2 Cs at 3.51 Å", "S2": "1 Zn at 2.30 Å, 2 Np at 2.81 Å and 3 Cs (2 at 3.59 and 1 at 3.88 Å)"}, "shortest_distances_of_other_pairs_Å": {"Zn–Np": 3.45, "Cs–Zn": 3.92}, "lowest_mixture_of_other_formulas": [{"formula": "Cs2Zn3S4", "space_group": "Ibam", "share_of_atoms": 0.5, "formation_energy_eV_per_atom": -1.189, "structure_is_from": "the Materials Project"}, {"formula": "Np2S3", "space_group": "Pnma", "share_of_atoms": 0.278, "formation_energy_eV_per_atom": -2.137, "structure_is_from": "the Materials Project"}, {"formula": "CsNpS2", "space_group": "P6_3/mmc", "share_of_atoms": 0.222, "formation_energy_eV_per_atom": -1.926, "structure_is_from": "Alexandria"}], "energy_above_that_mixture_meV_per_atom": 3}, "structure": {"cell": {"a": 4.084, "b": 15.21, "c": 10.805}, "sites": [["Cs", "4c", 0, 0.2616, 0.25], ["Zn", "4c", 0, 0.5417, 0.25], ["Np", "4a", 0, 0, 0], ["S", "4c", 0, 0.9497, 0.25], ["S", "8f", 0, 0.3819, 0.5664]], "relaxed_in": "r²SCAN+rVV10", "before_relaxation": {"source": "a calculated one from the Open Quantum Materials Database", "space_group": "Cmcm", "cell": {"a": 4.076, "b": 15.493, "c": 10.653}, "sites": [["Cs", "4c", 0, 0.2586, 0.25], ["Zn", "4c", 0, 0.5357, 0.25], ["Np", "4a", 0, 0, 0], ["S", "4c", 0, 0.9469, 0.25], ["S", "8f", 0, 0.3861, 0.564]]}}, "notes_on_the_results": {"notes": ["Through its 4 S, Zn shares edges with 4 Np, and corners with 2 Zn (Zn–S–Zn 111°). Through its 6 S, Np shares edges with 4 Zn and 2 Np, and corners with 2 Np (Np–S–Np 148°). That count leaves out Cs.", "The magnetic order is undecided, since the lowest states are too close to rank with confidence.", "The gap depends on the order: in r²SCAN+rVV10 and on the same k-points, another state, with opposed spins and no net moment, has a gap that is 0.07 eV wider.", "The band gap is indirect, from Γ to the zone-boundary point k = (0, 1, 0). Both edges of the gap belong to the majority spin. The least direct gap within one spin lies at the zone-boundary point k = (0, 1, 0). r²SCAN puts the filled 5f levels of neptunium too high and the empty ones too low, so the real gap may be much wider than r²SCAN's. Here k is in the reciprocal axes of the conventional cell.", "A run with spin–orbit coupling can settle in several states, so it was started both afresh and from the saved density of a run without the coupling. The start from the density gives the values with the coupling, since it ended 182 meV per Np atom below the fresh start, which had no gap, or one under 0.05 eV. These starts can't rule out a still lower state. Each run that read the density was on the DFT code, and its time includes a repeat of the run that saved it."]}, "run_times": {"relaxation_and_ground_state": ["The learned potential PET-OMat, first guess at the structure, which DFT may not use (12 atoms): 9 s on 4 vCPUs (Intel Xeon).", "r²SCAN+rVV10 single point (12 atoms, 48 k-points, spin-polarised): 88 s on 4 vCPUs (Intel Xeon).", "r²SCAN+rVV10 single point, 14 runs (spin-polarised): from 23 s (12 atoms, 81 k-points, light settings) to 3.5 min (24 atoms, 60 k-points) on 16 vCPUs, summing to 15 min.", "r²SCAN+rVV10 relaxation (12 atoms, 81 k-points, spin-polarised, 8 steps): 3.4 min on 16 vCPUs (Intel Xeon).", "r²SCAN+rVV10 single point with band energies, 3 runs (12 atoms, spin-polarised): from 29 s (48 k-points, bands at 11 k-points) to 99 s (120 k-points, bands at 8 k-points) on 16 vCPUs (Intel Xeon), summing to 3.1 min.", "r²SCAN+rVV10+SOC single point with band energies (12 atoms, 48 k-points, bands at 11 k-points): 2.8 min on 16 vCPUs (Intel Xeon).", "r²SCAN+rVV10+SOC single point with band energies, 2 runs (12 atoms, 48 k-points): 18 min (bands at 11 k-points) and 21 min (with a search for the band edges over many further k-points) on 4 vCPUs (Intel Xeon).", "Together these used 9.3 vCPU-hours."]}}